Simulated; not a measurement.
{"series": "S adatoms on faces of Pt", "what_changes": "the face", "about": "These values are gathered from the members' own records, and the series may have further members that aren't given here. A pair of members is compared in the methods that have both. The methods disagree on it if two put it in opposite orders, each by more than any stated margin, and it's otherwise too close to tell if one is within that margin. Signs are counted likewise. A percentage is null where the mean size is within the margin. Agreement between methods doesn't show that they're right.", "quantities": [{"quantity": "barrier for hopping, in the easiest direction, in eV", "methods_and_checks": ["Plane-wave PAW in the DFT code. Sites and paths were searched on a learned potential that was corrected to each member's first method, and were converged in every semilocal one, while any hybrid's values are single points. A barrier for hopping is the highest saddle on the lowest route that was found from the adatom's lowest site to a copy of it, less that site's energy. On flat faces, mostly of metals, r²SCAN+rVV10's barriers have a median error of 26% against 87 measurements, which misses our mark of 20%."], "members": [{"member": "Pt(100)", "r²SCAN+rVV10": 0.933, "PBEsol": 1.024, "RPBE": 0.79}, {"member": "Pt(111)", "note": "Its own record lists a doubt.", "r²SCAN+rVV10": 0.764, "PBEsol": 0.728, "RPBE": 0.691}], "agreement": {"margin": 0.02, "all methods": {"on_each_member's_sign": {"agree": 2, "disagree": 0}, "on_each_pair's_order": {"agree": 1, "disagree": 0}}, "PBEsol against r²SCAN+rVV10": {"on_each_member's_sign": {"agree": 2, "disagree": 0}, "on_each_pair's_order": {"agree": 1, "disagree": 0}, "mean_difference": 0.0275, "mean_absolute_difference_as_percent_of_the_mean_size": 7.5, "mean_absolute_difference_in_changes_between_members_as_percent_of_their_mean_size": 75.1}, "RPBE against r²SCAN+rVV10": {"on_each_member's_sign": {"agree": 2, "disagree": 0}, "on_each_pair's_order": {"agree": 1, "disagree": 0}, "mean_difference": -0.108, "mean_absolute_difference_as_percent_of_the_mean_size": 12.7, "mean_absolute_difference_in_changes_between_members_as_percent_of_their_mean_size": 41.4}}}, {"quantity": "adsorption energy, in eV", "methods_and_checks": ["Plane-wave PAW in the DFT code. Sites and paths were searched on a learned potential that was corrected to each member's first method, and were converged in every semilocal one, while any hybrid's values are single points. An adsorption energy is from the clean slab and the free atom, and is negative where the atom binds. Against 26 measured adsorption energies of metal atoms, nearly all on metals, r²SCAN+rVV10's median error is 26% (0.53 eV; always guessing the measured median gives 15%), and it binds too strongly in 21. That misses our mark of 10%."], "members": [{"member": "Pt(100)", "r²SCAN+rVV10": -5.98, "PBEsol": -6.308, "RPBE": -5.115}, {"member": "Pt(111)", "note": "Its own record lists a doubt.", "r²SCAN+rVV10": -5.405, "PBEsol": -5.635, "RPBE": -4.672}], "agreement": {"margin": 0.02, "all methods": {"on_each_member's_sign": {"agree": 2, "disagree": 0}, "on_each_pair's_order": {"agree": 1, "disagree": 0}}, "PBEsol against r²SCAN+rVV10": {"on_each_member's_sign": {"agree": 2, "disagree": 0}, "on_each_pair's_order": {"agree": 1, "disagree": 0}, "mean_difference": -0.279, "mean_absolute_difference_as_percent_of_the_mean_size": 4.9, "mean_absolute_difference_in_changes_between_members_as_percent_of_their_mean_size": 17.0}, "RPBE against r²SCAN+rVV10": {"on_each_member's_sign": {"agree": 2, "disagree": 0}, "on_each_pair's_order": {"agree": 1, "disagree": 0}, "mean_difference": 0.799, "mean_absolute_difference_as_percent_of_the_mean_size": 14.0, "mean_absolute_difference_in_changes_between_members_as_percent_of_their_mean_size": 23.0}}}]}